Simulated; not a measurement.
{"formula": "Cu2ZnSn0.375Ge0.625S4", "space_group": "Pmn2_1", "property": "random alloy", "of": {"alloy": "Cu2ZnSn1-xGexS4", "x": 0.625}, "method": {"name": "r²SCAN on a special quasirandom cell of 128 atoms, at 0 K and without the entropy of mixing; the gap is HSE06's without spin–orbit coupling, self-consistent on one k-point, plus what a dense mesh adds in the end members, and with degenerate band edges averaged", "program": "The DFT code, and icet 4.0 for the arrangement", "known_error": "In our tests on 80 compounds of Cu or Ag, HSE06 missed the measured gap by 0.35 eV on average, and was usually too narrow; in 15 alloys, mostly of tetrahedral semiconductors, its bowing was 0.2 eV off on average."}, "notes": ["A point with no name holds a band edge of an end member, and in the alloy may lie on a valley's slope.", "In our tests two codes' mixing energies differed by up to 1.3 meV per atom, which here would be 0.04 eV in the interaction parameter.", "The distances are means over each shared site's 4 nearest atoms.", "The formation energy is relative to fcc Cu, hcp Zn, diamond Ge, grey Sn and orthorhombic S₈.", "Coordinates of k are in the reciprocal axes of the conventional cell."], "structure": {"cell": {"a": 7.487, "b": 6.532, "c": 6.222}, "sites": [["Cu", "4b", 0.2499, 0.1693, 0], ["Zn", "2a", 0, 0.3401, 0.4933], [{"Sn": 0.375, "Ge": 0.625}, "2a", 0, 0.6657, 0.9934], ["S", "2a", 0, 0.332, 0.8701], ["S", "2a", 0, 0.6754, 0.3666], ["S", "4b", 0.2511, 0.1597, 0.3663]], "relaxed_in": "r²SCAN", "starting_structure": "one between the relaxed Cu2ZnSnS4 and Cu2ZnGeS4, both begun in the structure of Cu2ZnSnS4, which is a calculated one from the Materials Project"}, "values": {"band_gap_eV": 1.54, "band_gap_with_spin_orbit_eV": 1.54, "gap_type": "direct", "valence_top_at": "Γ", "conduction_bottom_at": "Γ", "gaps_to_the_conduction_edge_at_other_points_eV": {"near k = (0, 0, 0.34)": 1.94}, "bowing_at_this_x_eV": 0.11, "end_members_gaps_in_this_structure_eV": {"Cu2ZnSnS4": 1.22, "Cu2ZnGeS4": 1.78}, "mixing_energy_meV_per_atom": 3.3, "interaction_parameter_eV_per_shared_site": 0.112, "formation_energy_eV_per_atom": -0.559, "density_g_per_cm3": 4.48, "volume_Å3_per_atom": 19.02, "volume_above_vegards_law_percent": 0.0, "mean_nearest_neighbour_distances_Å": {"Sn–S": 2.42, "Ge–S": 2.26}}, "ground_state": {"method": "r²SCAN", "program": "dft", "energy_above_hull_meV_per_atom": 13}, "notes_on_the_results": {"notes": ["Among measured and predicted phases the hull is of Cu3GeS4 (I-42m), ZnS (F-43m), SnS (Pnma) and Cu3SnS4 (I-42m), and lies 10 meV per atom below the end members in this structure, from which the mixing energy is taken.", "The structure is the supercell's average, in Cu2ZnSnS4's symmetry, and the atoms lie up to 0.12 Å from its sites. A learned potential took the relaxation's first steps, and DFT finished it."]}, "run_times": {"this_property": ["r²SCAN single point, 6 runs (16 atoms): from 12 s (36 k-points, light settings) to 58 s (128 k-points) on 4 vCPUs (AMD EPYC), summing to 3.0 min.", "r²SCAN relaxation (16 atoms, 72 k-points, 5 steps): 11 s on 16 vCPUs (AMD EPYC).", "r²SCAN single point with band energies (16 atoms, 72 k-points, bands at 95 k-points): 18 s on 16 vCPUs (AMD EPYC).", "r²SCAN single point with band energies (16 atoms, 72 k-points, bands at 4 k-points): 23 s on 4 vCPUs (AMD EPYC).", "r²SCAN+SOC single point with band energies (16 atoms, 36 k-points, bands at 13 k-points): 28 s on 16 vCPUs (Intel Xeon).", "The learned potential PET-MAD, first guess at the structure, which DFT may not use (16 atoms): 12 s on 4 vCPUs (AMD EPYC).", "r²SCAN single point, 7 runs (16 atoms): from 20 s (36 k-points, spin-polarised) to 44 s (192 k-points) on 4 vCPUs (AMD EPYC), summing to 3.6 min.", "r²SCAN relaxation, 2 runs: 15 s (16 atoms, 72 k-points, 5 steps) and 2.4 min (128 atoms, 2×2×2 k-mesh, 4 steps) on 16 vCPUs (AMD EPYC).", "r²SCAN relaxation (16 atoms, 36 k-points, 5 steps): 21 s on 4 vCPUs (AMD EPYC).", "r²SCAN single point with band energies, 2 runs: 23 s (16 atoms, 96 k-points, bands at 95 k-points) and 43 s (128 atoms, 1 k-point, bands at 2 k-points) on 16 vCPUs (AMD EPYC).", "r²SCAN single point with band energies, 3 runs (16 atoms): from 13 s (8 k-points, bands at 3 k-points) to 26 s (96 k-points, bands at 4 k-points) on 4 vCPUs (AMD EPYC), summing to 52 s.", "The learned potential PET-MAD, relaxations of the shaken end members, with the choice of their supercell (128 atoms): 53 s on 4 vCPUs (AMD EPYC).", "HSE06 single point with band energies, 4 runs (16 atoms, bands at 3 k-points): from 33 s (8 k-points) to 44 s (54 k-points) on 16 vCPUs (AMD EPYC), summing to 2.5 min.", "icet and the learned potential PET-MAD, search for a special quasirandom structure, and its relaxation to start DFT from (128 atoms): 49 s on 4 vCPUs (AMD EPYC).", "r²SCAN+SOC single point with band energies, 2 runs (16 atoms, 8 k-points, bands at 3 k-points): 34 to 40 s each on 4 vCPUs (AMD EPYC).", "HSE06 single point with unfolded bands (128 atoms, 1 k-point, bands at 2 k-points): 43 min on 32 vCPUs (AMD EPYC).", "Together these used 26 vCPU-hours.", "Of these, the runs added for a random alloy's supercell (methods run: r²SCAN, a learned potential, HSE06, r²SCAN+SOC) used 25 vCPU-hours.", "A calculation may also rest on runs that weren't added for it.", "Its runs, timed or not, include those on its pure end members."]}}